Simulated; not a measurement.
{"material": "P6₃/mmc Sr(0001) on R-3m PdCoO₂(0001)", "family": "joints between two conductors", "design": {"substrate": "PdCoO2", "film": "Sr", "fit": 1}, "method": "One abrupt interface between two stoichiometric slabs in vacuum, at 0 K, with the film strained to the substrate. Indices are on the axes of each space group's standard setting. Each crystal was relaxed beforehand in r²SCAN+rVV10 in VASP. The learned potential PET-MAD ranked its faces and endings, and with D3 chose the arrangement, and but for magnetic metals and some other magnets set the film's thinning and inner displacements and each slab's far face, which DFT holds as they are. r²SCAN+rVV10 in our DFT code (PAW, 480 eV, dipole correction) relaxed up to 6 Å on each side of the interface, and the same atoms of each slab alone, for up to three pairs of endings. The values are those of the pair with the highest work of separation less the cost of its two cuts, which is the potential's less what the bare slabs gain in DFT.", "check_against_measurements": {"summary": "The works were compared with published values for 30 pairs. The 6 pairs of solid elements, whose values rest on estimated surface energies, were 0.27 J/m² off (root mean square), but the 24 of a metal on a carbide, nitride or boride, mostly measured as liquid drops and then raised by 28% (the median by which the solid metals' calculated surface energies exceed their liquids' measured surface tensions), were 1.3 J/m² too high on average, and their differences hardly beat predicting none (1.15 against 1.26 J/m²). The work functions of 41 faces, nearly all of elements, were 0.31 eV off, and 0.11 eV too low on average. Works between other compounds, and the distance, are unchecked. About a fifth of the library was added after this comparison: most of its magnets, ordered alloys and semimetals, every crystal of over 24 atoms, and those with Pr, Nd or a noble gas.", "properties": {"work of separation": {"bar": "missed, with an error in a change of 1.18 J/m², against a bar of 0.45 and 1.44 for predicting no change", "least_change_taken_as_resolved": "1.45 J/m²"}, "contact potential": {"bar": "missed, with an error in a change of 0.41 eV, against a bar of 0.30 and 0.82 for predicting no change", "least_change_taken_as_resolved": "0.45 eV"}}}, "warnings": ["Nothing tests how far the two crystals would react in time, or whether this interface could be grown. Other faces, endings or oxygen contents can give very different values."], "substrate": {"formula": "PdCoO2", "space_group": "R-3m", "lattice_lengths_A": [2.817, 2.817, 17.74], "face": "(0001)", "cells_in_the_ending": 1, "outer_planes_before_relaxing": "O, Co at 1.0 Å, O at 1.9 Å", "on_the_relaxed_bare_face": "each element's outermost atom lies at a depth of 0.0 Å for O, 0.9 Å for Co and 3.8 Å for Pd", "bare_work_function_eV": 7.89}, "film": {"formula": "Sr", "space_group": "P6_3/mmc", "lattice_lengths_A": [4.275, 4.275, 7.102], "face": "(0001)", "cells_in_the_ending": 1, "outer_planes_before_relaxing": "Sr, Sr at 3.6 Å", "note": "The lattice lengths are the unstrained crystal's, and the bare levels the strained film's.", "bare_work_function_eV": 2.79}, "fit": "3 cells of Sr(0001) on 7 of PdCoO₂(0001), with [1-100] along [41-50], in 48.1 Å² and 68 atoms; the film is strained by +0.7% and +0.7% in the plane and −0.2% along its normal", "values": {"work_of_separation_J_per_m2": 4.73, "shortest_distance_across_A": 2.22, "contact_potential_eV": -5.1}, "standard_errors": {}, "definitions": {"work_of_separation_J_per_m2": "The energy to part the interface into two relaxed slabs, with the film still strained.", "shortest_distance_across_A": "The shortest distance between an atom of the substrate and one of the film.", "contact_potential_eV": "The film's work function less the substrate's, on the bare faces that join."}, "search": ["the learned potential PET-MAD, with D3's dispersion, relaxed 32 placings of 2 pairs of endings, and has a work of separation of 4.29 J/m² for this one", "PdCoO₂ ends, before relaxing and in one cell of its face, in O, Co at 1.0 Å, O at 1.9 Å", "Sr ends, before relaxing and in one cell of its face, in Sr, Sr at 3.6 Å"], "other_endings": [], "bonding": "shortest distance across 2.22 Å (Sr–O, the film's atom first); contacts within 1.17 times their covalent radii and 0.7 Å of both atoms' shortest: Sr–O 18.7 per nm² at 2.22–2.65 Å, Sr–Co 4.2 per nm² at 2.85–3.00 Å", "structure": {"cell_A": [[-1.409, 7.319, 0.0], [-5.634, -4.879, 0.0], [0.0, 0.0, 35.84]], "symbols": "Pd O Co O Pd O Co O Pd O Co O Pd O Co O Pd O Co O Pd O Co O Pd O Co O Pd O Co O Pd O Co O Pd O Co O Pd O Co O Pd O Co O Pd O Co O Pd O Co O Sr Sr Sr Sr Sr Sr Sr Sr Sr Sr Sr Sr", "substrate_atoms": 56, "positions_from_the_learned_potential_A": [[-5.62, 0.01, 6.76], [-5.64, 0.0, 8.83], [-2.82, -1.62, 9.77], [-4.23, -0.81, 10.72], [-4.22, -0.81, 12.72], [-4.22, -0.81, 14.73], [-4.23, -2.45, 15.65], [-2.79, -1.65, 16.65], [-5.62, -4.87, 6.76], [-0.0, 0.0, 8.83], [-4.23, 0.82, 9.77], [-5.64, 1.63, 10.72], [-5.64, 1.62, 12.72], [-5.64, 1.62, 14.72], [-5.64, -0.01, 15.67], [-4.23, 0.8, 16.79], [-4.22, 2.45, 6.76], [-4.23, 2.44, 8.83], [-1.41, 0.82, 9.77], [-2.82, 1.63, 10.72], [-2.82, 1.62, 12.72], [-2.83, 1.62, 14.73], [-2.82, -0.01, 15.69], [-1.4, 0.81, 16.73], [-4.22, -2.43, 6.76], [-4.23, -2.44, 8.83], [-2.82, 3.26, 9.77], [-4.23, 4.07, 10.72], [-4.23, 4.06, 12.71], [-4.24, 4.05, 14.7], [-4.24, 2.44, 15.67], [-2.83, 3.3, 16.6], [-1.4, 2.45, 6.76], [-1.41, 2.44, 8.83], [-5.64, 3.26, 9.77], [-5.64, -3.25, 10.72], [-5.64, -3.25, 12.71], [-5.64, -3.26, 14.7], [-0.01, -0.0, 15.63], [-5.64, 3.26, 16.69], [-2.81, 4.89, 6.76], [-2.82, 4.88, 8.83], [-5.64, -1.62, 9.77], [-1.41, 4.07, 10.72], [-1.4, 4.07, 12.7], [-1.4, 4.07, 14.69], [-1.41, 2.44, 15.64], [-5.67, -1.65, 16.65], [-2.81, 0.01, 6.76], [-2.82, 0.0, 8.83], [-1.41, 5.69, 9.77], [-1.41, -0.81, 10.72], [-1.42, -0.81, 12.71], [-1.43, -0.8, 14.7], [-2.83, 4.88, 15.63], [-1.43, 5.66, 16.61], [-3.13, 4.95, 29.08], [-6.89, 1.71, 25.63], [-3.11, 4.96, 22.0], [-6.78, 2.12, 18.43], [-4.54, 0.89, 29.08], [-2.67, 2.52, 25.63], [-4.53, 0.91, 22.21], [-2.7, 2.03, 18.4], [-5.95, -3.18, 29.08], [-4.08, -1.55, 25.63], [-5.94, -3.15, 22.2], [-4.26, -1.29, 18.39]], "relaxed_positions_A": [[-5.62, 0.01, 6.76], [-5.64, 0.0, 8.83], [-2.82, -1.62, 9.77], [-4.23, -0.81, 10.72], [-4.22, -0.81, 12.72], [-4.22, -0.81, 14.73], [-4.23, -2.45, 15.65], [-2.79, -1.65, 16.64], [-5.62, -4.87, 6.76], [-0.0, 0.0, 8.83], [-4.23, 0.82, 9.77], [-5.64, 1.63, 10.72], [-5.64, 1.62, 12.72], [-5.63, 1.62, 14.72], [-5.64, -0.01, 15.68], [-4.23, 0.8, 16.8], [-4.22, 2.45, 6.76], [-4.23, 2.44, 8.83], [-1.41, 0.82, 9.77], [-2.82, 1.63, 10.72], [-2.83, 1.62, 12.72], [-2.83, 1.62, 14.73], [-2.82, -0.01, 15.69], [-1.39, 0.81, 16.74], [-4.22, -2.43, 6.76], [-4.23, -2.44, 8.83], [-2.82, 3.26, 9.77], [-4.23, 4.07, 10.72], [-4.23, 4.06, 12.71], [-4.24, 4.05, 14.7], [-4.24, 2.44, 15.68], [-2.82, 3.31, 16.59], [-1.4, 2.45, 6.76], [-1.41, 2.44, 8.83], [-5.64, 3.26, 9.77], [-5.64, -3.25, 10.72], [-5.64, -3.25, 12.71], [-5.64, -3.26, 14.71], [-0.01, -0.0, 15.64], [-5.64, 3.26, 16.69], [-2.81, 4.89, 6.76], [-2.82, 4.88, 8.83], [-5.64, -1.62, 9.77], [-1.41, 4.07, 10.72], [-1.4, 4.07, 12.71], [-1.39, 4.06, 14.69], [-1.41, 2.44, 15.65], [-5.67, -1.65, 16.65], [-2.81, 0.01, 6.76], [-2.82, 0.0, 8.83], [-1.41, 5.69, 9.77], [-1.41, -0.81, 10.72], [-1.42, -0.8, 12.71], [-1.43, -0.79, 14.7], [-2.82, 4.88, 15.63], [-1.43, 5.67, 16.61], [-3.12, 4.96, 29.18], [-6.88, 1.71, 25.74], [-3.13, 4.97, 22.07], [-6.79, 2.09, 18.46], [-4.53, 0.9, 29.18], [-2.65, 2.53, 25.74], [-4.54, 0.91, 22.26], [-2.7, 2.06, 18.43], [-5.94, -3.17, 29.18], [-4.06, -1.54, 25.74], [-5.95, -3.15, 22.24], [-4.23, -1.29, 18.42]], "largest_force_eV_per_A": 0.032}, "run_times": ["structure search with the learned potential PET-MAD and D3 (68 atoms): 157 s on 16 vCPUs (AMD EPYC).", "r²SCAN+rVV10 relaxation of a slab in our DFT code, 2 runs (56 to 68 atoms): 101 to 191 s each on 16 vCPUs (AMD EPYC, Intel Xeon).", "r²SCAN+rVV10 single point of a slab in our DFT code, 2 runs (56 to 68 atoms): 90 to 161 s each on 16 vCPUs (AMD EPYC, Intel Xeon).", "r²SCAN+rVV10 relaxation of a slab in our DFT code (12 atoms): 32 s on 16 vCPUs (AMD EPYC).", "r²SCAN+rVV10 single point of a slab in our DFT code (12 atoms): 43 s on 16 vCPUs (Intel Xeon)."]}